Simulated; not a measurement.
{"formula": "GaAl3As4", "space_group": "P-43m", "property": "surface energy and band edges", "of": {"face": "(1 1 0)", "terminations": ["GaAlAs2, with Al2As2 at 2.01 Å beneath it as cut", "Al2As2, with GaAlAs2 at 2.01 Å beneath it as cut"]}, "method": {"name": "r²SCAN on a slab, with HSE06 for the band edges that are marked so", "program": "dft", "known_error": "In our tests on ten faces, ionisation energies were on average 0.4 eV off in HSE06 and 0.8 in r²SCAN, and up to 1.1 and 1.7 too low (MgO), and seven faces' affinities 0.3 and 0.4 eV off on average, and up to 0.9 and 1.2; the surface energy is untested."}, "notes": ["The band edges are the crystal's own, and leave out the face's states in the gap, which either side may hold.", "The cut breaks 6.6 Al–As (2.46 Å) and 2.2 Ga–As (2.46 Å) bonds per nm², for the two new faces together.", "The slab's two sides differ, so its energy and stress are their means, and any pair of numbers is in the order of the terminations.", "The slab is bare and stoichiometric. A learned potential (PET-OMat) chose its cut and starting positions, from which r²SCAN relaxed it, with its middle held. A reconstruction may have been missed.", "The remaining notes are on the crystal's structure and ground state.", "The gap in r²SCAN is typically 20 to 30% too narrow, by our tests."], "values": {"mean_surface_energy_J_per_m2": 0.82, "ionisation_energy_eV": [5.54, 5.47], "electron_affinity_eV": [4.02, 3.95], "ionisation_energy_hse06_eV": [5.72, 5.66], "electron_affinity_hse06_eV": [3.82, 3.76], "empty_surface_states_below_conduction_bottom_eV": 0.18, "mean_tensile_surface_stress_averaged_over_directions_N_per_m": 0.6, "outer_atoms_move_out_from_slab_middle_A": [{"Ga": -0.47, "As": 0.21, "Al": -0.47}, {"As": 0.21, "Al": -0.46}]}, "structure": {"cell": {"a": 5.677}, "sites": [["Ga", "1a", 0, 0, 0], ["Al", "3c", 0, 0.5, 0.5], ["As", "4e", 0.2504, 0.2504, 0.2504]], "relaxed_in": "r²SCAN", "starting_structure": "an ordered model of a disordered alloy, made by putting other elements into a structure from the Materials Project or the Crystallography Open Database and relaxing it with the learned potential PET-OMat", "slab": {"atoms": 40, "thickness_A": 20.1, "surface_cell": {"a": 5.68, "b": 8.03, "gamma": 90.0}}}, "ground_state": {"method": "r²SCAN", "program": "dft", "energy_above_hull_meV_per_atom": 3, "magnetic_order": "none"}, "run_times": {"this_property": ["The learned potential PET-OMat, first guess at the structure, which DFT may not use (8 atoms): 11 s on 4 vCPUs (Intel Xeon).", "The learned potential PET-OMat, screening and relaxations of candidate slabs, 3 runs (at most 128 atoms): from 58 s (1 face) to 2.5 min (9 faces) on 16 vCPUs (AMD EPYC), summing to 4.9 min.", "r²SCAN single point, 7 runs (cell with vacuum): from 18 s (40 atoms, 12 k-points) to 2.4 min (56 atoms, 50 k-points) on 16 vCPUs (AMD EPYC), summing to 5.5 min.", "r²SCAN single point, 12 runs: from 8 s (8 atoms, 80 k-points) to 79 s (8 atoms, 1,300 k-points) on 4 vCPUs (AMD EPYC), summing to 5.8 min.", "r²SCAN relaxation in a fixed cell, 6 runs (cell with vacuum): from 13 s (24 atoms, 9 k-points, 5 steps) to 66 s (56 atoms, 6 k-points, 7 steps) on 16 vCPUs, summing to 2.9 min.", "r²SCAN single point with band energies, 3 runs (cell with vacuum): from 32 s (32 atoms, 16 k-points, bands at 24 k-points) to 2.0 min (56 atoms, 8 k-points, bands at 22 k-points) on 16 vCPUs (AMD EPYC), summing to 3.3 min.", "r²SCAN single point with band energies (8 atoms, 54 k-points, bands at 1 k-point): 7 s on 4 vCPUs (AMD EPYC).", "HSE06 single point with band energies (8 atoms, 54 k-points, bands at 1 k-point): 14 s on 16 vCPUs (AMD EPYC).", "HSE06 single point, 3 runs (cell with vacuum): from 3.1 min (24 atoms, 6 k-points) to 3.9 min (40 atoms, 3 k-points) on 16 vCPUs (AMD EPYC), summing to 11 min.", "Together these used 7.7 vCPU-hours.", "These runs were for 3 cuts of its faces together."]}}